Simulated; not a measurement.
{"formula": "Pd8Se", "space_group": "P-62m", "property": "plasma frequency and Fermi velocity", "method": {"name": "r²SCAN", "program": "The DFT code and BoltzTraP2 26.3.1", "known_error": "In our tests on 28 metals, its plasma frequencies missed the measured ones by 13% in the median and were mostly too high, most of all in the magnets Fe and FeSn, at 1.7 and 2.6 times the measured."}, "notes": ["BoltzTraP2 interpolated the bands from 340 irreducible k-points. The sums over the Fermi surface are at 300 K, without spin–orbit coupling. The plasma frequency is Drude's, unscreened. All electrons are taken to have one mean free path λ, which isn't calculated. Correlations that make electrons heavier are left out.", "These are the figures of the magnetic order that is given, and can change much with that order."], "caution": "The crystal's structure or ground state is in some doubt; see the notes after the results.", "structure": {"cell": {"a": 7.498, "c": 2.839}, "sites": [["Pd", "2c", "1/3", "2/3", 0], ["Pd", "3f", 0.2895, 0, 0], ["Pd", "3g", 0.6314, 0, 0.5], ["Se", "1b", 0, 0, 0.5]], "relaxed_in": "r²SCAN", "starting_structure": "a calculated one from the Open Quantum Materials Database"}, "values": {"plasma_frequency_eV": 2.88, "rms_fermi_velocity_1e5_m_per_s": 2.17, "resistivity_times_mean_free_path_1e-16_ohm_m2": 15.1, "lowest_plasma_frequency_eV": 2.16, "highest_plasma_frequency_eV": 3.94, "resistivity_times_mean_free_path_along_best_axis_1e-16_ohm_m2": 8.58, "resistivity_times_mean_free_path_along_worst_axis_1e-16_ohm_m2": 24.3, "spin_polarisation_of_current_percent": -6}, "ground_state": {"method": "r²SCAN", "program": "dft", "energy_above_hull_meV_per_atom": 122, "magnetic_order": "ferromagnetic"}, "notes_on_the_results": {"notes": ["The plasma frequency is 2.16 eV in the ab plane and 3.94 along c, with a root mean square of 2.88.", "The resistivity times λ is 24.3 × 10⁻¹⁶ Ω m² in the ab plane and 8.58 along c, with a harmonic mean of 15.1.", "The mean plasma frequency is 1.97 eV for the majority spin and 2.09 eV for the minority spin, which add in squares. In these sums the two spins have 0.28 and 0.75 states per eV and atom, with root-mean-square velocities of 2.88 and 1.85 × 10⁵ m/s. With one relaxation time, the current's spin polarisation is 6%, in favour of the minority spin.", "The remaining notes are on the crystal's structure and ground state.", "DFT often gives a metal weak moments that the real one lacks, so this one's may not be real."]}, "run_times": {"this_property": ["r²SCAN single point with band energies, 5 runs (9 atoms, 833 k-points, spin-polarised): from 23 s (bands at 72 k-points) to 54 s (bands at 320 k-points) on 16 vCPUs (AMD EPYC), summing to 3.4 min.", "BoltzTraP2, band interpolation and Boltzmann transport, 3 runs (9 atoms, 28 bands): from 11 s (72 irreducible k-points) to 14 s (340 irreducible k-points) on 4 vCPUs (AMD EPYC), summing to 37 s.", "Together these used 56 vCPU-minutes."]}}